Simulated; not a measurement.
{"material": "amorphous SiO₂/largely crystalline HfO₂ with an oxide layer of 75% Al and 25% Li", "family": "dipole layers between amorphous silica and largely crystalline hafnia", "design": {"dopant": "Al", "codopant": "Li", "share": 25}, "added_cations_1e14_per_cm2": {"Al": 5.44, "Li": 1.81}, "method": "Learned potentials made this structure. NEP89 quenched the two films, and PET-MAD relaxed them, and then, with every mass set to 25 u, melted the middle of the stack at 5000 K, held it at 3200 K for 4.5 ps, cooled it to 1400 K in 9 ps and then to 100 K, and relaxed it. r²SCAN at 500 eV (PAW, Γ point, dipole correction) then relaxed it for up to 12 steps, towards 0.12 eV/Å. Atoms tagged 0 stayed where the potentials put them, and those tagged 2 moved as one body. The undoped stacks' and crystalline oxides' values were calculated beforehand in the DFT code, with the same PAW files. A threshold shift is the vacuum step of a blank, which is the same stack with a layer of HfO₂, less this stack's.", "check_against_measurements": "This method missed its check: for six elements, differences between mean shifts were 0.32 V off, where 0.25 was allowed and predicting no change gives 0.44. That supports a large change's direction, and not its size. The other quantities are unchecked. Measured with Al alone, in other stacks: +40 mV for each 10¹⁴/cm² (Suarez-Segovia et al., IEEE Electron Device Letters), and +0.12 V for 0.56 nm of its oxide (Zheng et al., IEEE Transactions on Electron Devices, 2022). No measured shift was compared for Li.", "limits": "There is no silicon channel, gate metal or fixed charge, and the layer was put at the interface by hand. The potentials have no explicit long-range electrostatics. PET-MAD's energies favour large dipoles more than r²SCAN's do, so it probably exaggerates differences between layers. The slab's free faces can set its gap. The melt's height is fixed by an assumed volume for each oxide, which the added thickness mostly repeats.", "note": "This is one small glass. Its step scatters from glass to glass by 0.6 to 1.2 V, depending on the layer, so only the mean of many is a prediction. A state's shares are as the DFT code divides it among the atoms, and another division would give other shares.", "zero_of_the_shifts": "The blank only adds HfO₂ to HfO₂, which should shift nothing, yet its vacuum step lies 0.26 ± 0.05 V from that of the stack with no layer, for an unknown cause. So the zero of these shifts is unsure by about that much, and those from the blank were mostly more negative than the measured ones.", "threshold_shift_of_all_cells_V": {"mean": -0.305, "standard_error": 0.081, "cells": 128, "mean_from_the_stack_with_no_layer": -0.041}, "r2SCAN": {"vacuum_step_hafnia_less_silica_eV": -1.642, "slab_gap_eV": 4.039, "highest_filled_state_shares": {"O": 0.95, "Si": 0.01, "Hf": 0.01, "Li": 0.01, "Al": 0.03}, "lowest_empty_state_shares": {"O": 0.41, "Si": 0.0, "Hf": 0.59, "Li": 0.0, "Al": 0.0}, "threshold_shift_V": 0.227, "largest_force_left_eV_per_angstrom": 0.102, "dopants": {"Al": {"effective_coordination_number": 3.91, "oxygen_bond_angstrom": 1.771, "share_of_its_oxygens_on_Si": 0.61, "share_of_its_oxygens_on_Hf": 0.28}, "Li": {"effective_coordination_number": 2.48, "oxygen_bond_angstrom": 1.97, "share_of_its_oxygens_on_Si": 0.8, "share_of_its_oxygens_on_Hf": 0.4}}, "Si_O_Si_bridges": 39, "oxygens_on_one_Si": 18, "O_O_bonds": 0}, "structure_from_the_learned_potentials": {"cell_angstrom": [10.5, 10.5, 28.0], "elements": "O O O O O Si Si O Si Si Si O Si Si O O O Si O Si Si O O Si Si Si O O O O O Si O O O O O O O O Si O O O Si O O O O O O O O Si O O O Si Si O Si Si Si O Si O Si O O O O O Hf O O O Hf O Hf O O O O O O O Hf O O O Hf Hf O O O O Hf O O O O O O Hf Hf O Hf O Hf O O Hf O O Hf Hf O O Hf O Hf O Hf O Hf O Hf O O Hf O Hf O O Hf O O O O O O O Hf Hf Li O Al Al O O O O O O O Al Al Al O Al O Li", "tags": "101011000000111100101101001100010011001110100001010111001011010010110110211222221212112212212221212111111112222111222112211211122212121221211211111111111111111111", "positions_angstrom": [[10.134, 7.735, 10.555], [6.463, 9.793, 5.093], [8.47, 6.604, 16.484], [7.145, 3.904, 5.473], [6.254, 5.031, 12.182], [9.215, 0.903, 8.789], [5.062, 9.721, 5.931], [4.737, 3.018, 6.017], [2.286, 0.317, 6.01], [1.471, 7.931, 7.279], [6.609, 5.971, 8.366], [3.157, 4.156, 7.747], [4.412, 7.596, 15.504], [9.332, 5.48, 15.654], [1.231, 8.239, 8.811], [5.482, 7.752, 16.735], [5.326, 6.929, 7.991], [5.747, 4.28, 6.208], [7.157, 8.866, 18.684], [3.699, 2.698, 7.206], [0.339, 9.043, 9.867], [5.43, 2.809, 10.788], [3.79, 0.089, 5.374], [5.68, 3.536, 12.248], [8.681, 3.822, 6.041], [6.807, 9.943, 8.36], [9.603, 10.006, 9.508], [3.844, 9.119, 10.847], [4.597, 8.189, 5.821], [6.177, 4.528, 7.759], [0.676, 4.201, 8.385], [4.072, 2.325, 9.995], [8.748, 3.639, 7.661], [8.982, 10.395, 5.153], [4.292, 3.587, 13.056], [6.9, 6.018, 9.922], [1.889, 9.407, 6.722], [8.011, 6.479, 7.645], [9.665, 2.237, 9.588], [7.581, 0.844, 8.736], [2.158, 4.428, 9.021], [4.516, 2.015, 8.425], [6.847, 2.644, 12.963], [9.978, 0.842, 7.37], [9.97, 1.032, 5.754], [5.452, 10.163, 7.47], [8.366, 7.775, 5.33], [2.825, 3.363, 10.064], [2.732, 6.909, 7.027], [1.371, 10.028, 10.577], [0.962, 0.732, 5.146], [2.347, 10.235, 12.878], [3.515, 1.089, 10.849], [2.781, 10.242, 11.32], [9.45, 2.54, 5.394], [2.49, 1.681, 6.884], [5.606, 7.505, 11.612], [7.912, 9.303, 5.672], [5.432, 9.019, 11.132], [6.361, 9.299, 9.786], [9.066, 6.73, 6.385], [6.759, 6.387, 11.496], [4.341, 6.862, 6.682], [4.889, 5.607, 5.777], [1.358, 9.136, 13.607], [9.337, 5.275, 5.703], [9.728, 3.754, 8.952], [5.786, 3.301, 15.401], [0.046, 7.358, 6.715], [1.871, 5.758, 9.881], [9.476, 4.884, 10.054], [7.828, 9.237, 7.305], [9.592, 9.337, 21.367], [2.22, 5.1, 14.476], [2.072, 7.703, 13.46], [0.205, 0.587, 21.088], [6.923, 7.586, 22.458], [5.772, 2.337, 22.898], [4.332, 2.335, 21.378], [2.964, 9.328, 22.84], [9.692, 9.134, 19.216], [0.52, 5.837, 22.904], [3.131, 4.405, 16.669], [5.772, 5.84, 22.898], [6.714, 1.338, 18.18], [9.388, 1.909, 19.223], [6.924, 4.088, 22.464], [2.963, 5.832, 22.852], [1.755, 9.484, 18.506], [0.205, 4.085, 21.091], [9.589, 2.337, 21.37], [5.432, 7.72, 18.711], [2.927, 0.585, 20.893], [5.452, 4.085, 21.082], [2.964, 2.327, 22.856], [1.581, 3.008, 18.641], [9.591, 5.837, 21.366], [8.874, 10.146, 16.886], [0.52, 2.334, 22.907], [10.462, 4.59, 16.547], [7.054, 6.207, 18.837], [1.98, 5.899, 18.474], [9.901, 6.202, 19.317], [5.366, 1.884, 16.856], [1.647, 5.906, 16.415], [2.954, 7.369, 16.169], [8.651, 7.396, 18.359], [5.454, 7.583, 21.072], [4.335, 5.833, 21.377], [2.93, 7.573, 20.892], [8.211, 2.341, 22.836], [1.2, 7.576, 19.172], [8.442, 1.848, 15.298], [3.959, 2.306, 19.334], [1.672, 7.582, 22.477], [1.67, 4.082, 22.483], [8.18, 4.087, 20.879], [4.576, 8.813, 14.497], [4.15, 4.477, 14.817], [8.18, 0.591, 20.878], [6.921, 0.588, 22.461], [4.429, 5.914, 19.304], [2.47, 1.026, 18.653], [8.211, 9.338, 22.828], [3.4, 4.219, 18.683], [0.73, 1.104, 17.291], [8.138, 0.196, 18.793], [2.928, 4.075, 20.899], [0.521, 9.335, 22.905], [4.337, 9.333, 21.37], [6.055, 0.579, 15.426], [1.672, 0.583, 22.479], [7.524, 9.286, 14.531], [0.208, 7.588, 21.083], [7.035, 4.248, 18.934], [5.772, 9.337, 22.891], [8.212, 5.841, 22.83], [4.368, 9.214, 19.306], [8.182, 7.585, 20.876], [0.314, 7.607, 17.335], [5.387, 3.775, 17.966], [5.45, 0.587, 21.076], [0.404, 9.66, 16.906], [10.284, 2.852, 17.708], [7.205, 7.576, 15.377], [5.88, 10.096, 12.296], [0.251, 5.992, 10.501], [7.88, 0.219, 15.485], [8.376, 4.604, 14.733], [1.131, 9.622, 15.142], [8.022, 7.002, 12.251], [4.941, 6.226, 14.764], [10.359, 8.977, 12.971], [0.024, 6.373, 14.907], [3.578, 1.117, 17.056], [5.898, 9.818, 14.089], [7.457, 3.11, 14.604], [1.238, 6.209, 13.585], [0.157, 6.068, 12.26], [9.613, 7.589, 12.287], [8.404, 3.789, 17.751], [6.721, 1.202, 11.671]]}, "structure_after_r2SCAN": {"cell_angstrom": [10.5, 10.5, 28.0], "elements": "O O O O O Si Si O Si Si Si O Si Si O O O Si O Si Si O O Si Si Si O O O O O Si O O O O O O O O Si O O O Si O O O O O O O O Si O O O Si Si O Si Si Si O Si O Si O O O O O Hf O O O Hf O Hf O O O O O O O Hf O O O Hf Hf O O O O Hf O O O O O O Hf Hf O Hf O Hf O O Hf O O Hf Hf O O Hf O Hf O Hf O Hf O Hf O O Hf O Hf O O Hf O O O O O O O Hf Hf Li O Al Al O O O O O O O Al Al Al O Al O Li", "tags": "101011000000111100101101001100010011001110100001010111001011010010110110211222221212112212212221212111111112222111222112211211122212121221211211111111111111111111", "positions_angstrom": [[10.202, 7.69, 10.632], [6.463, 9.793, 5.093], [8.641, 6.254, 16.572], [7.145, 3.904, 5.473], [6.341, 4.899, 12.148], [9.248, 0.876, 8.807], [5.062, 9.721, 5.931], [4.737, 3.018, 6.017], [2.286, 0.317, 6.01], [1.471, 7.931, 7.279], [6.609, 5.971, 8.366], [3.157, 4.156, 7.747], [4.576, 7.315, 15.579], [9.506, 5.149, 15.72], [1.235, 8.21, 8.818], [5.633, 7.434, 16.828], [5.326, 6.929, 7.991], [5.747, 4.28, 6.208], [7.356, 8.482, 18.776], [3.699, 2.698, 7.206], [0.381, 8.995, 9.914], [5.476, 2.698, 10.785], [3.79, 0.089, 5.374], [5.804, 3.392, 12.244], [8.681, 3.822, 6.041], [6.807, 9.943, 8.36], [9.673, 9.993, 9.538], [3.922, 9.051, 10.919], [4.597, 8.189, 5.821], [6.177, 4.528, 7.759], [0.676, 4.201, 8.385], [4.088, 2.261, 10.01], [8.748, 3.639, 7.661], [8.982, 10.395, 5.153], [4.444, 3.393, 13.096], [6.937, 5.972, 9.911], [1.889, 9.407, 6.722], [8.011, 6.479, 7.645], [9.688, 2.225, 9.586], [7.612, 0.814, 8.768], [2.168, 4.385, 9.032], [4.516, 2.015, 8.425], [6.989, 2.501, 12.933], [9.978, 0.842, 7.37], [9.97, 1.032, 5.754], [5.452, 10.163, 7.47], [8.366, 7.775, 5.33], [2.835, 3.299, 10.064], [2.732, 6.909, 7.027], [1.431, 9.933, 10.654], [0.962, 0.732, 5.146], [2.441, 10.091, 12.951], [3.532, 1.025, 10.878], [2.845, 10.161, 11.384], [9.45, 2.54, 5.394], [2.49, 1.681, 6.884], [5.697, 7.407, 11.624], [7.912, 9.303, 5.672], [5.513, 8.927, 11.163], [6.38, 9.273, 9.789], [9.066, 6.73, 6.385], [6.84, 6.276, 11.498], [4.341, 6.862, 6.682], [4.889, 5.607, 5.777], [1.493, 8.951, 13.682], [9.337, 5.275, 5.703], [9.729, 3.745, 8.955], [5.953, 2.999, 15.441], [0.046, 7.358, 6.715], [1.913, 5.705, 9.913], [9.504, 4.862, 10.078], [7.828, 9.237, 7.305], [9.767, 8.934, 21.457], [2.402, 4.902, 14.506], [2.194, 7.518, 13.502], [0.38, 0.184, 21.178], [7.098, 7.184, 22.548], [5.947, 1.934, 22.988], [4.508, 1.932, 21.468], [3.139, 8.926, 22.93], [9.886, 8.75, 19.296], [0.695, 5.434, 22.994], [3.295, 4.08, 16.716], [5.948, 5.437, 22.988], [6.904, 0.938, 18.213], [9.595, 1.513, 19.306], [7.099, 3.685, 22.554], [3.138, 5.429, 22.942], [1.946, 9.126, 18.588], [0.38, 3.682, 21.181], [9.764, 1.934, 21.46], [5.629, 7.337, 18.799], [3.102, 0.182, 20.983], [5.628, 3.682, 21.172], [3.139, 1.924, 22.946], [1.772, 2.676, 18.718], [9.766, 5.434, 21.456], [9.061, 9.837, 16.941], [0.695, 1.931, 22.997], [10.627, 4.254, 16.617], [7.247, 5.822, 18.926], [2.198, 5.569, 18.539], [10.101, 5.815, 19.404], [5.57, 1.548, 16.896], [1.817, 5.597, 16.472], [3.108, 7.077, 16.221], [8.847, 7.007, 18.458], [5.629, 7.18, 21.162], [4.51, 5.43, 21.467], [3.105, 7.17, 20.982], [8.386, 1.938, 22.926], [1.396, 7.215, 19.26], [8.596, 1.529, 15.256], [4.13, 1.936, 19.433], [1.847, 7.179, 22.567], [1.846, 3.679, 22.573], [8.355, 3.684, 20.969], [4.752, 8.538, 14.58], [4.312, 4.206, 14.881], [8.355, 0.188, 20.968], [7.096, 0.185, 22.551], [4.639, 5.508, 19.393], [2.676, 0.658, 18.714], [8.386, 8.935, 22.918], [3.582, 3.854, 18.733], [0.931, 0.757, 17.398], [8.321, -0.182, 18.867], [3.103, 3.672, 20.989], [0.696, 8.932, 22.995], [4.512, 8.93, 21.46], [6.251, 0.271, 15.457], [1.848, 0.18, 22.569], [7.698, 8.962, 14.574], [0.383, 7.185, 21.173], [7.192, 3.874, 19.042], [5.948, 8.934, 22.981], [8.387, 5.438, 22.92], [4.549, 8.807, 19.4], [8.357, 7.182, 20.966], [0.502, 7.256, 17.418], [5.566, 3.388, 18.032], [5.626, 0.184, 21.166], [0.583, 9.32, 17.002], [10.484, 2.509, 17.814], [7.374, 7.26, 15.467], [6.018, 9.936, 12.363], [0.304, 5.936, 10.545], [8.076, -0.098, 15.519], [8.547, 4.292, 14.79], [1.307, 9.361, 15.243], [8.116, 6.861, 12.257], [5.122, 5.944, 14.844], [10.471, 8.825, 13.095], [0.183, 6.066, 14.982], [3.778, 0.798, 17.121], [6.075, 9.524, 14.128], [7.604, 2.816, 14.61], [1.377, 6.012, 13.63], [0.257, 5.966, 12.311], [9.698, 7.474, 12.368], [8.584, 3.41, 17.894], [6.85, 1.041, 11.704]]}, "run_times": ["melt and quench of 2 cells with the learned potential PET-MAD, 64 runs (162 atoms): 2,732 to 5,122 s each on 4 vCPUs (AMD EPYC, Intel Xeon).", "r²SCAN relaxation, 128 runs (162 atoms): 128 to 1,038 s each on 16 vCPUs (AMD EPYC, Intel Xeon).", "HSE06 single point, 4 runs (162 atoms): 562 to 957 s each on 16 vCPUs (AMD EPYC, Intel Xeon)."]}